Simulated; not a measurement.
{"formula": "La3Sb2S", "space_group": "Fddd", "property": "plasma frequency and Fermi velocity", "method": {"name": "r²SCAN+rVV10", "program": "The DFT code and BoltzTraP2 26.3.1", "known_error": "In our tests on 28 metals, its plasma frequencies missed the measured ones by 13% in the median and were mostly too high, most of all in the magnets Fe and FeSn, at 1.7 and 2.6 times the measured."}, "notes": ["BoltzTraP2 interpolated the bands from 903 irreducible k-points. The sums over the Fermi surface are at 300 K, without spin–orbit coupling. The plasma frequency is Drude's, unscreened. All electrons are taken to have one mean free path λ, which isn't calculated. Correlations that make electrons heavier are left out."], "structure": {"origin_choice": 2, "cell": {"a": 8.934, "b": 12.644, "c": 26.789}, "sites": [["La", "16e", 0.3607, 0.125, 0.125], ["La", "32h", 0.1188, 0.3696, 0.2109], ["Sb", "16g", 0.125, 0.125, 0.3765], ["Sb", "16g", 0.125, 0.125, 0.5434], ["S", "16g", 0.125, 0.125, 0.0415]], "relaxed_in": "r²SCAN+rVV10", "starting_structure": "a calculated one from the Alexandria database"}, "values": {"plasma_frequency_eV": 2.98, "rms_fermi_velocity_1e5_m_per_s": 5.67, "resistivity_times_mean_free_path_1e-16_ohm_m2": 32.3, "lowest_plasma_frequency_eV": 2.69, "highest_plasma_frequency_eV": 3.17, "resistivity_times_mean_free_path_along_best_axis_1e-16_ohm_m2": 28.6, "resistivity_times_mean_free_path_along_worst_axis_1e-16_ohm_m2": 39.8}, "ground_state": {"method": "r²SCAN+rVV10", "program": "dft", "energy_above_hull_meV_per_atom": 32, "magnetic_order": "none"}, "notes_on_the_results": {"notes": ["The plasma frequency is 3.17 eV along b, 3.07 along a and 2.69 along c, with a root mean square of 2.98. On their own k-mesh, these sums have 0.33 states per eV and atom at the Fermi level.", "The resistivity times λ is 28.6 × 10⁻¹⁶ Ω m² along b, 30.4 along a and 39.8 along c, with a harmonic mean of 32.3."]}, "run_times": {"this_property": ["r²SCAN+rVV10 single point with band energies, 9 runs (24 atoms, 75 k-points): from 29 s (bands at 27 k-points) to 9.5 min (bands at 903 k-points) on 16 vCPUs, summing to 22 min.", "BoltzTraP2, band interpolation and Boltzmann transport, 5 runs (24 atoms, 8 bands): from 3 s (27 irreducible k-points) to 9 s (903 irreducible k-points) on 4 vCPUs (AMD EPYC), summing to 25 s.", "Together these used 5.9 vCPU-hours."]}}